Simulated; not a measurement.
{"formula": "Ti4Nb2Ge3N3", "space_group": "C2/c", "property": "electric field gradients and quadrupole couplings", "method": {"name": "r²SCAN", "program": "dft", "known_error": "In our tests on 74 crystals, 83 quadrupole couplings of various elements lay typically 10% from the measured ones, and within 25% four times in five, though small ones can be far off."}, "notes": ["The gradients are for atoms at rest. Vzz is the tensor's principal value of largest size. A coupling is the size of eQVzz/h, for the isotope's tabulated quadrupole moment Q (Stone, IAEA, INDC(NDS)-0833, 2021). A site's number counts its element's sites in the structure's order."], "caution": "Some of these results are doubtful; see the notes after them.", "values": {"sites": {"Ti1": {"Vzz_1e21_V_per_m2": -0.81, "asymmetry": 0.99, "isotope": "49Ti", "quadrupole_coupling_size_MHz": 4.81, "highest_NQR_line_MHz": 0.922}, "Ti2": {"Vzz_1e21_V_per_m2": -0.9, "asymmetry": 0.86, "isotope": "49Ti", "quadrupole_coupling_size_MHz": 5.39, "highest_NQR_line_MHz": 1.06}, "Nb": {"Vzz_1e21_V_per_m2": -1.64, "asymmetry": 0.68, "Vzz_axis": "towards a neighbouring N", "isotope": "93Nb", "quadrupole_coupling_size_MHz": 12.7, "highest_NQR_line_MHz": 2.03}, "Ge1": {"Vzz_1e21_V_per_m2": -18.1, "asymmetry": 0.29, "isotope": "73Ge", "quadrupole_coupling_size_MHz": 85.8, "highest_NQR_line_MHz": 14.2}, "Ge2": {"Vzz_1e21_V_per_m2": -17.8, "asymmetry": 0.27, "isotope": "73Ge", "quadrupole_coupling_size_MHz": 84.5, "highest_NQR_line_MHz": 14.0}, "N1": {"Vzz_1e21_V_per_m2": 0.51, "asymmetry": 0.59, "isotope": "14N", "quadrupole_coupling_size_MHz": 0.252, "highest_NQR_line_MHz": 0.225}, "N2": {"Vzz_1e21_V_per_m2": -0.26, "asymmetry": 0.32, "isotope": "14N", "quadrupole_coupling_size_MHz": 0.126, "highest_NQR_line_MHz": 0.105}}}, "structure": {"cell": {"a": 9.355, "b": 5.421, "c": 12.934, "beta": 103.9}, "sites": [["Ti", "8f", 0.1123, 0.0887, 0.0876], ["Ti", "8f", 0.2236, 0.0807, 0.4124], ["Nb", "8f", 0.05, 0.4202, 0.9092], ["Ge", "4e", 0, 0.925, 0.25], ["Ge", "8f", 0.1718, 0.4109, 0.2511], ["N", "4c", 0.25, 0.25, 0], ["N", "8f", 0.0889, 0.2331, 0.5001]], "relaxed_in": "r²SCAN", "starting_structure": "a calculated one from the Open Quantum Materials Database"}, "ground_state": {"method": "r²SCAN", "program": "dft", "energy_above_hull_meV_per_atom": 125, "magnetic_order": "none"}, "notes_on_the_results": {"notes": ["By Löwdin's projections, Nb's d orbitals hold 4.24 electrons, and dxy + dx²−y² − (dxz + dyz)/2 − dz² is +0.01, with z along the axis of Vzz. These counts move charge from anions to cations, so they compare only between sites with like neighbours, and to about 0.03 electron. A positive imbalance makes Vzz more positive, but uneven p orbitals, which aren't counted, often outweigh it.", "At Ti1, Ti2, Ge1, Ge2, N1 and N2, a coarser mesh of k-points may change the gradient by up to a quarter, or by 0.04 × 10²¹ V/m² where it is small.", "Where the asymmetry is near 1, Vzz's sign and axis say little."]}, "run_times": {"this_property": ["r²SCAN single point with electric field gradients, 2 runs (24 atoms): 27 s (288 k-points) and 64 s (576 k-points) on 16 vCPUs (Intel Xeon).", "r²SCAN single point (24 atoms, 288 k-points): 71 s on 16 vCPUs (Intel Xeon).", "Together these used 43 vCPU-minutes."]}}